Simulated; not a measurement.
{"fragment": "Al(CH3)3", "formula": "AlC3H9", "covered_by": "dmbd*, 3 in the cell, or 1.9 a nm²", "abbreviations": {"dmbd": "2,3-dimethylbutadiene, C6H10"}, "face": "RuAl(100)", "about": "Part of a network of reactions for the thermal atomic layer deposition of RuAl on itself. The slab was cut from the crystal at rev-vdW-DF2's lattice (a = 2.993 Å), and is 8.8 Å thick, with its lowest 57% of atoms held and Al outermost. In rev-vdW-DF2 it had the lowest surface energy of 8 endings of 5 low-index faces that aren't polar, each in its smallest cell, at chemical potentials midway between those of the film's equilibria with its two neighbouring solids. In rev-vdW-DF2's tests of this slab with Cl, CO and an adatom, a finer k-mesh than the energies' moved an energy of adsorption by up to 0.02 eV (0.9%), a wider cell (where the site was the same) by 0.02 eV (0.9%), and more held layers by 0.02 eV (1.2%), where the percentages are of those energies' mean size.", "method": "Plane-wave PAW DFT in our DFT code. rev-vdW-DF2 made the structures and vibrations, from starts that learned potentials proposed, and r²SCAN+rVV10, optB88-vdW and RPBE are single points on those structures. optB88-vdW is close kin to rev-vdW-DF2, so their agreement shows little. RPBE has no dispersion, so it binds large fragments too weakly, to the slab and to each other. A star marks what is adsorbed. Energies are electronic, with no zero-point energy unless they say so. PET-MAD ran with D3 dispersion. The slab is Al72Ru54, with its lowest 72 atoms held, in a cell of 1.61 nm² by 27.5 Å, with a dipole correction. Its k-mesh is 2×2 shifted for structures and 3×3 for energies, which are extrapolated from a Gaussian smearing of 0.2 eV. Each energy had a search for lower electronic states. rev-vdW-DF2's also tested for a magnet, and the other methods have spin only where it found one. In a bond or a structure the slab's atoms are marked (s) and the layer's (l), and z is from the slab's highest atom under the layer alone. Atoms count as bonded within 1.22 times the sum of their covalent radii plus 0.1 Å, and hollows of different stacking aren't told apart. Wavenumbers are with the slab held still, so by the reduced mass the stretch of a bond to one of its atoms is too low, by up to about half where that atom is much the lighter. The layer is held still too, so the stretch of a heavy atom's bond to one of its light atoms can be several times too low. The layer's copies are spectators, and whatever the equation names is added to them. Every structure has that same count, which stay whole on the slab but are arranged anew, and its energy is taken against the layer alone, as its own search arranged it, which needn't be the lowest way. What is added can squeeze the spectators into the rest of a small cell, which can cost more than on a wide face at this coverage. Only a metal atom that is added, bare or in a complex, may bond to spectators, and not if one of its ligands is their like. Any other bond to one counts as another species, and so as another step. Whether such a layer would form, or last at a process's temperature, isn't tested here.", "the_layer_alone_in_rev-vdW-DF2": {"copies_by_their_bonds": {"C to 1 Al (×3)": 2, "C to 1 Al (×2)": 1}}, "known_errors": ["Against 9 binding energies of H, O and small molecules on Ru, Rh and Ir, derived from measurements, the mean absolute error was 0.33 eV (29% of the mean size) in rev-vdW-DF2, 0.49 (43%) in r²SCAN+rVV10, 0.33 (29%) in optB88-vdW and 0.29 (25%) in RPBE. In rev-vdW-DF2, all of them were too strong. RPBE's error is mostly that of NH₃ and two alkanes, which it binds too weakly or not at all. In rev-vdW-DF2, 7 differences between them of over 0.2 eV (0.61 on average) were 25% off, and 100% had the right sign. So rev-vdW-DF2 missed our pass mark (0.2 eV and 25%, with differences under 50% off and 85% right in sign). Trends between faces are barely tested. No measured case had a halogen, a precursor or a large ligand, or was on Mo or a compound.", "In all 26 whole reactions that were checked against tabulated enthalpies (of metal halides, carbonyls and RuO₄), all four methods put the way from the gaseous precursor to the film too far uphill, by a mean 1.6 to 1.9 eV a molecule (47% to 57% of the mean size). Their spread doesn't show this error, and how it's shared among the steps is unknown.", "That check is of clean faces. Among spectators only two values were checked, water's binding among O on Ru and CO's barrier to burning among O on Rh (with 0.44 of a layer, against the measured 0.5), and the mean absolute error was 0.18 eV (20% of the mean size) in rev-vdW-DF2, 0.33 (37%) in r²SCAN+rVV10, 0.18 (21%) in optB88-vdW and 0.27 (30%) in RPBE. These are too few for a pass.", "A lower arrangement may exist. A fragment that is no step's reactant has seldom had such a start.", "Of 161 random states and tops on covered faces, a search twice as long from another seed found one lower by over 0.1 eV for 29 (18%), by 1.12 eV at most, and only a higher one for 25. It found one for 1 of the 2 that had none.", "In 14 random cases with no spin in the narrower cells, VASP's r²SCAN+rVV10 gave the saddles' heights over their two ends within 0.008 eV of this program's on average (1.0% of their mean size), and 0.04 eV at worst."], "search": "The learned potential PET-MAD relaxed 56 starts, and then 32 changes to the lowest. The starts brought the free molecule down onto the layer or into a hole in it, or took its poses from the clean face, so a lower form may lie behind a barrier. Another learned potential relaxed the lowest again. DFT relaxed 5 of the proposed structures.", "reaction": "Al(CH3)3(g) → Al(CH3)3*", "its_energy_eV": {"covered": {"rev-vdW-DF2": -1.11, "r²SCAN+rVV10": -1.3, "optB88-vdW": -1.19, "RPBE": 0.04, "range": "1.34 eV, 147% of their mean size (0.19 eV without RPBE)", "signs": "differ, but only by RPBE's"}, "clean": {"rev-vdW-DF2": -1.49, "r²SCAN+rVV10": -1.71, "optB88-vdW": -1.47, "RPBE": -0.55}}, "rise_from_the_clean_face_eV": {"rev-vdW-DF2": 0.38, "r²SCAN+rVV10": 0.4, "optB88-vdW": 0.28, "RPBE": 0.59, "range": "0.31 eV, 75% of their mean size (0.12 eV without RPBE)", "signs": "agree"}, "entrance": "PET-MAD pressed the molecule through the layer onto the slab and lifted it off in several ways, and DFT relaxed only the highest point of the lowest one or two, with the height of its centre held and springs that keep its bonds from stretching far, which can raise it. A point whose layer then moved by over 0.8 Å is passed over, so the easiest way in may be lower. It lay 5.1 Å from the slab, and at -0.21 eV against the free molecule in rev-vdW-DF2. So no clear barrier over the gas was seen, but the potential may hide one further in. The layer moved by up to 0.4 Å in that relaxation, so a point further in may lie higher.", "in_rev-vdW-DF2": {"bonded": "Al to 4 Al and 1 Ru; C to 1 Al (×2)", "bonded_on_the_clean_face": "Al to 4 Al and 1 Ru; C to 1 Al (×2)", "bonds_to_the_slab_Å": {"Al1–Al(s)": [2.59, 2.61, 2.97, 3.04], "Al1–Ru(s)": [2.69], "C6–Al(s)": [2.26], "C10–Al(s)": [2.23]}, "own_bonds_Å": {"Al1–C2": 1.98, "Al1–C6": 2.12, "Al1–C10": 2.14}, "bader_charge_e": -0.33, "bader_charges_e": {"Al1": 2.09, "C2": -0.69, "C6": -0.87, "C10": -0.86}, "work_function_eV": {"the_layer_alone": 3.53, "with_it": 3.67}, "wavenumbers_cm-1": "79 117 134 161 169 184 190 206 228 246 269 323 433 445 537 575 605 620 659 662 683 1177 1198 1222 1375 1383 1384 1396 1398 1403 2901 2910 2911 2949 2959 2973 2998 3003 3015", "to_the_nearest_spectators_Å": ["H3–H(l) 1.99", "H4–H(l) 2.14", "H7–C(l) 2.87"], "structure_Å": "Al1 0.00 0.00 1.44; C2 -1.12 -0.81 2.86; H3 -1.17 -1.90 2.87; H4 -2.16 -0.44 2.83; H5 -0.70 -0.49 3.84; C6 1.96 -0.45 2.12; H7 3.03 -0.38 1.85; H8 1.88 0.26 2.97; H9 1.82 -1.47 2.51; C10 -0.25 2.03 2.08; H11 0.48 1.87 2.90; H12 -0.06 3.07 1.78; H13 -1.26 2.02 2.52; Ru(s) -0.17 -0.20 -1.24; Al(s) 2.06 -0.27 -0.13; Al(s) -2.40 -0.27 -0.28; Al(s) -0.22 -2.45 -0.35; Al(s) -0.19 2.04 -0.15; H(l) -1.36 -3.80 2.28; H(l) -3.66 -1.91 2.49; C(l) 4.66 1.97 1.95"}, "notes": ["Some of the clean face's values are from a cell of another width."], "run_times": ["a search for a fragment's layers with the learned potential PET-MAD (270 atoms): 7,916 s on 16 vCPUs (AMD EPYC).", "anneals by molecular dynamics, and relaxations with a learned potential, and not DFT (174 atoms): 69 s on one shared H100.", "relaxations with a learned potential, and not DFT, 2 runs (174 to 187 atoms): 2 to 3 s each on one shared H100.", "rev-vdW-DF2 relaxation of a slab in our DFT code, 9 runs (174 to 187 atoms): 229 to 1,652 s each on 16 vCPUs (AMD EPYC, Intel Xeon).", "rev-vdW-DF2 single point on a slab in our DFT code, with a search for lower electronic states, 5 runs (174 to 187 atoms): 55 to 742 s each on 16 vCPUs (AMD EPYC, Intel Xeon).", "a search for a fragment's poses with the learned potential PET-MAD (139 atoms): 931 s on 16 vCPUs (AMD EPYC).", "a search for a fragment's poses among spectators with the learned potential PET-MAD (187 atoms): 2,706 s on 16 vCPUs (Intel Xeon).", "r²SCAN+rVV10 single point on a slab in our DFT code, with a search for lower electronic states, 4 runs (174 to 187 atoms): 285 to 357 s each on 16 vCPUs (AMD EPYC).", "optB88-vdW single point on a slab in our DFT code, with a search for lower electronic states, 4 runs (174 to 187 atoms): 110 to 176 s each on 16 vCPUs (AMD EPYC, Intel Xeon).", "RPBE single point on a slab in our DFT code, with a search for lower electronic states, 4 runs (174 to 187 atoms): 81 to 99 s each on 16 vCPUs (AMD EPYC, Intel Xeon).", "rev-vdW-DF2 force constants of an adsorbate by finite differences in our DFT code, 3 runs (187 atoms): 957 to 1,301 s each on 16 vCPUs (AMD EPYC, Intel Xeon).", "rev-vdW-DF2 relaxation with a molecule's height held in our DFT code, with the learned potential PET-MAD choosing the steps, 2 runs (187 atoms): 319 to 452 s each on 16 vCPUs (Intel Xeon).", "a run of our DFT code that needed more memory (187 atoms): 572 s on 16 vCPUs (Intel Xeon).", "rev-vdW-DF2 single point on a slab in our DFT code, with a search for lower electronic states (187 atoms): 207 s on 32 vCPUs (AMD EPYC)."]}